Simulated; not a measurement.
{"material": "ZrIr₂ on ZnO(0001)", "family": "contacts to zinc oxide and gallium oxide", "design": {"semiconductor": "ZnO", "face": "(0001)", "contact": "ZrIr2"}, "name": "ZrIr₂ on ZnO(0001)", "semiconductor": "ZnO", "semiconductor_face": "(0001)", "contact": "ZrIr2", "contact_structure": "relaxed from COD 1522490", "contact_space_group": "Fd-3m", "spin": "none, so any magnetic order is left out", "terminating_element": null, "segregated_element": null, "method": "Periodic cells of alternating semiconductor and contact, each with two interfaces and its own orientation of the contact, which takes the strain. The learned potential PET-MAD chose each cell's endings and arrangement. Our DFT code then relaxed all but the semiconductor's middle in r²SCAN (PAW, 480 eV). A barrier joins r²SCAN's Fermi level to the bulk's HSE06 band edges through the electrostatic potential in that middle, with spin–orbit coupling in the valence edge. It is the named face's, and the interface energy is the mean of that face's and the opposite one's. The interface energy is against the bulk semiconductor and the strained contact, whose strain energy is the learned potential's, at the chemical potentials given, which are in the middle of any range that is left free, and against the pure element for any added atoms. That with no reservoir has each cell at the potentials that favour it least, of those that the two crystals allow. A relaxation has settled once its forces are under 0.12 eV/Å and the next step promises under 0.03 eV, or once they are under 0.35 eV/Å and two steps have gained under 0.03 eV.", "check_against_measurements": {"summary": "This method failed its comparison with measurements on such contacts. Against published electron barriers of 28 contacts on ZnO and β-Ga₂O₃, it was 0.57 eV off (root mean square), and 0.28 eV too low on average. The difference between two contacts was 0.75 eV off, which is worse than the 0.25 eV of predicting none, as it makes barriers vary with the metal far more than measured ones do. Compounds and interface energies are unchecked. That comparison came before the search was made to favour stoichiometric faces, and a rerun of most of its cases was still worse than predicting none. The calculated gaps of ZnO and β-Ga₂O₃ are only 2.50 and 4.19 eV, against a measured 3.35 (as quoted in Allen's thesis, University of Canterbury, 2008) and 4.88 (as quoted by Mock et al., Physical Review B 96, 245205, 2017), so hole barriers are probably too low. So these values are this method's, and aren't known to be a real contact's.", "properties": {}}, "notes": ["on this polar face the barrier is rough, as the potential's slope in the semiconductor's middle is followed in a straight line to the face", "every interface is clean and at 0 K; the search lets the outer 3 to 4 Å of each crystal mix, which for a reactive metal can take up most or all of the contact, as that may be only 11 Å thick", "the search is short and can miss the lowest arrangement, and the barriers have no image lowering or band bending", "the k-mesh is shifted to leave out the zone's centre, so states at a band's very edge aren't sampled; a negative barrier means that the Fermi level lies in the band, and its size is rough", "VASP supplied the band edges' small steps from the k-mesh to the true extrema, and the spin–orbit shift", "in choosing the cells, any more or less O than a stoichiometric face has was priced at whichever end of the semiconductor's range of chemical potentials favours it least", "the search could add or remove outer atoms, so the element that meets the contact needn't be the one that usually ends this face"], "caution": "Some of these results are doubtful; see the notes after them.", "electron_barrier_eV": -1.12, "hole_barrier_eV": 3.62, "hse06_band_gap_eV": 2.5, "interface_energy_J_per_m2": -1.96, "interface_energy_with_no_reservoir_J_per_m2": 0.69, "values_are": "means over the cells", "cells_without_a_result": 0, "barrier_standard_error_eV": 0.27, "barrier_standard_error_is": "from the 0.27 eV by which such a contact's cells usually scatter", "chemical_potentials_against_the_elements_eV": {"Zn": -1.64, "O": -1.64, "Zr": -1.12, "Ir": -0.56}, "cells": [{"contact_face": "(111)", "contact_strains_percent": [-5.2, -5.2], "area_angstrom2": 63.6, "formula": "Ir39O63Zn56Zr28", "electron_barrier_eV": -1.12, "hole_barrier_eV": 3.62, "interface_energy_J_per_m2": -1.96, "rough_electron_barrier_at_the_opposite_face_eV": 0.26, "depth_of_the_deepest_atom_whose_bonding_differs_from_the_bulks_angstrom": 5.5, "k_mesh": [4, 4, 1], "largest_force_eV_per_angstrom": 0.113, "relaxation_settled": true, "thickest_mixed_layer_angstrom": 2.7, "contact_atoms": 67, "contact_atoms_over_3.6_angstrom_from_the_semiconductors": 41, "structure_from_the_learned_potential": {"lattice_angstrom": [[-1.619, 8.415, 0.0], [-6.478, -5.61, 0.0], [-0.07, -0.384, 40.68]], "species": ["Ir", "Ir", "Ir", "Ir", "Ir", "Ir", "Ir", "Ir", "Ir", "Zr", "Zr", "Zr", "Ir", "Ir", "Ir", "Zr", "O", "Zr", "Zr", "O", "Zn", "Zn", "O", "Zn", "Zr", "O", "O", "O", "O", "Zr", "Zn", "Zn", "Zn", "Zn", "O", "O", "O", "O", "O", "O", "O", "Zn", "Zn", "Zn", "Zn", "Zn", "Zn", "Zn", "O", "O", "O", "O", "O", "O", "O", "Zn", "Zn", "Zn", "Zn", "Zn", "Zn", "Zn", "O", "O", "O", "O", "O", "O", "O", "Zn", "Zn", "Zn", "Zn", "Zn", "Zn", "Zn", "O", "O", "O", "O", "O", "O", "O", "Zn", "Zn", "Zn", "Zn", "Zn", "Zn", "Zn", "O", "O", "O", "O", "O", "O", "O", "Zn", "Zn", "Zn", "Zn", "Zn", "Zn", "Zn", "O", "O", "O", "O", "O", "O", "O", "Zn", "Zn", "Zn", "Zn", "Zn", "Zn", "Zn", "Zn", "Zn", "Zn", "O", "Zn", "Zn", "O", "O", "Zn", "O", "O", "Zn", "O", "O", "Zr", "O", "O", "O", "Zr", "O", "Zr", "Zr", "O", "O", "O", "Zr", "Zr", "Zr", "Ir", "Ir", "Zr", "Ir", "Ir", "Ir", "Ir", "Ir", "Ir", "Ir", "Ir", "Ir", "Ir", "Zr", "Zr", "Zr", "Ir", "Ir", "Ir", "Zr", "Zr", "Zr", "Ir", "Ir", "Ir", "Ir", "Ir", "Ir", "Ir", "Ir", "Ir", "Zr", "Zr", "Zr", "Ir", "Ir", "Ir", "Zr", "Zr", "Zr"], "cartesian_positions_angstrom": [[-1.4, 2.598, -16.734], [-3.109, -1.904, -16.632], [-6.593, 1.884, -16.647], [-5.933, 4.352, -16.466], [-3.34, 4.284, -16.176], [-0.962, 5.128, -16.517], [-2.408, 0.475, -16.006], [-4.902, -0.036, -16.083], [-6.41, -4.738, -15.301], [-2.619, 6.822, -14.969], [-4.551, 2.478, -14.582], [-5.928, -2.145, -14.666], [-4.724, 5.104, -14.11], [-6.627, 0.59, -14.141], [-1.877, 2.108, -13.879], [-3.435, -0.381, -13.551], [-4.527, -2.09, -13.136], [-2.28, 4.595, -13.017], [-7.774, 2.854, -12.693], [-1.523, -0.897, -12.764], [-3.264, 1.828, -11.668], [-6.114, 0.065, -11.882], [-5.528, -4.017, -11.503], [-0.62, 2.734, -11.702], [-5.189, 4.785, -11.404], [-2.977, 5.201, -11.078], [-7.769, 1.892, -10.792], [-4.744, 2.905, -10.901], [-3.547, -1.736, -10.618], [-1.595, -1.236, -10.394], [-1.325, 4.364, -10.045], [-1.809, 1.644, -9.566], [-5.971, 1.733, -9.959], [-4.955, -0.604, -9.932], [-1.609, -0.952, -8.369], [-1.618, 4.725, -8.174], [-3.12, 1.861, -8.036], [-4.91, 4.679, -8.289], [-6.399, 1.895, -8.084], [-6.667, -3.747, -8.205], [-4.877, -0.94, -8.049], [-4.922, -2.907, -7.648], [-6.42, -5.576, -7.563], [-4.748, 2.891, -7.555], [-3.349, 5.54, -7.575], [-1.592, 2.923, -7.295], [-3.247, -0.008, -7.456], [-6.49, 0.04, -7.424], [-4.878, -2.831, -5.622], [-6.481, 0.008, -5.49], [-3.231, -0.027, -5.519], [-4.837, 2.82, -5.564], [-0.001, -0.013, -5.596], [-1.618, 2.832, -5.401], [-3.25, 5.623, -5.616], [-6.454, -3.764, -4.895], [-1.649, 4.73, -4.871], [-4.866, -0.988, -4.91], [-6.455, 1.9, -4.908], [-1.599, -0.944, -4.898], [-3.263, 1.852, -4.889], [-4.875, 4.687, -4.919], [-6.478, -3.74, -2.929], [-1.619, 4.675, -2.929], [-4.858, -0.935, -2.929], [-6.478, 1.87, -2.929], [-1.619, -0.935, -2.929], [-3.239, 1.87, -2.929], [-4.858, 4.675, -2.929], [-4.858, -2.805, -2.296], [-6.478, 0.0, -2.296], [-3.239, 0.0, -2.296], [-4.858, 2.805, -2.296], [0.0, 0.0, -2.296], [-1.619, 2.805, -2.296], [-3.239, 5.61, -2.296], [-4.858, -2.805, -0.316], [-6.478, 0.0, -0.316], [-3.239, 0.0, -0.316], [-4.858, 2.805, -0.316], [0.0, 0.0, -0.316], [-1.619, 2.805, -0.316], [-3.239, 5.61, -0.316], [-6.478, -3.74, 0.316], [-1.619, 4.675, 0.316], [-4.858, -0.935, 0.316], [-6.478, 1.87, 0.316], [-1.619, -0.935, 0.316], [-3.239, 1.87, 0.316], [-4.858, 4.675, 0.316], [-6.478, -3.74, 2.296], [-1.619, 4.675, 2.296], [-4.858, -0.935, 2.296], [-6.478, 1.87, 2.296], [-1.619, -0.935, 2.296], [-3.239, 1.87, 2.296], [-4.858, 4.675, 2.296], [-4.858, -2.805, 2.929], [-6.478, 0.0, 2.929], [-3.239, 0.0, 2.929], [-4.858, 2.805, 2.929], [0.0, 0.0, 2.929], [-1.619, 2.805, 2.929], [-3.239, 5.61, 2.929], [-4.873, -2.806, 4.957], [-6.477, 0.051, 4.95], [-3.253, -0.022, 4.89], [-4.884, 2.76, 4.945], [0.06, -0.007, 4.951], [-1.606, 2.819, 4.881], [-3.268, 5.613, 4.983], [-6.502, -3.745, 5.54], [-1.597, 4.675, 5.482], [-4.876, -0.931, 5.531], [-6.461, 1.877, 5.758], [-1.6, -0.883, 5.479], [-3.236, 1.873, 5.676], [-4.888, 4.625, 5.278], [-3.281, 0.33, 7.593], [-3.341, 5.639, 7.825], [-1.98, 2.652, 7.623], [-1.703, 4.651, 7.507], [-6.557, 0.254, 7.952], [-7.954, 2.799, 8.045], [-6.555, -3.716, 7.559], [-4.909, -0.847, 7.557], [-5.08, -2.672, 8.303], [-1.634, -0.866, 7.517], [-4.909, 4.725, 8.486], [-5.148, 2.631, 8.76], [-3.343, 1.642, 9.164], [-6.715, 0.016, 9.919], [-2.386, 0.719, 10.663], [-0.345, 0.268, 10.161], [-5.289, -2.76, 10.383], [-5.522, 3.098, 10.688], [-4.765, 5.111, 10.761], [-2.757, 4.842, 11.065], [-1.804, 6.623, 10.752], [-5.753, -1.01, 11.387], [-2.36, -1.348, 10.496], [-4.154, 0.162, 11.73], [-2.927, 2.468, 11.902], [-5.837, -4.463, 11.926], [-4.899, 2.177, 12.588], [-2.426, 4.284, 13.105], [-1.549, 1.588, 13.134], [-7.268, 1.048, 13.12], [-3.305, -0.7, 13.612], [-5.403, 4.98, 13.279], [-6.126, -1.463, 13.957], [-2.325, 8.05, 14.802], [-4.378, 3.309, 15.09], [-5.125, 0.738, 15.027], [-6.773, -3.475, 15.36], [-3.574, 5.807, 15.166], [-7.508, 0.217, 15.619], [-2.676, 1.281, 15.607], [-5.947, 5.332, 15.816], [-6.824, 2.868, 16.575], [-2.114, 3.752, 16.813], [-3.654, -0.824, 17.018], [-4.428, 1.977, 17.451], [-5.986, -2.465, 17.639], [-2.667, 6.752, 17.497], [-1.431, 0.972, 18.098], [-4.797, 4.721, 18.226], [-6.434, 0.115, 18.2], [-4.073, 0.484, 19.592], [-7.278, 4.233, 19.506], [-2.452, 5.173, 19.586], [-2.892, 2.726, 19.508], [-4.536, -1.947, 19.935], [-7.749, 1.803, 19.775], [-5.356, 2.616, 20.077], [-7.027, -2.078, 20.092], [-3.764, 7.3, 20.029], [-1.466, 1.18, 21.316], [-4.68, 4.837, 21.468], [-6.306, 0.182, 21.418], [-7.033, 3.126, 21.995], [-2.242, 3.923, 22.0], [-3.643, -0.542, 22.132], [-4.227, 1.991, 22.786], [-5.746, -2.574, 22.661], [-2.546, 6.757, 22.566]]}, "structure_relaxed_in_r2scan": {"lattice_angstrom": [[-1.619, 8.415, 0.0], [-6.478, -5.61, 0.0], [-0.05, -0.375, 40.703]], "species": ["Ir", "Ir", "Ir", "Ir", "Ir", "Ir", "Ir", "Ir", "Ir", "Zr", "Zr", "Zr", "Ir", "Ir", "Ir", "Zr", "O", "Zr", "Zr", "O", "Zn", "Zn", "O", "Zn", "Zr", "O", "O", "O", "O", "Zr", "Zn", "Zn", "Zn", "Zn", "O", "O", "O", "O", "O", "O", "O", "Zn", "Zn", "Zn", "Zn", "Zn", "Zn", "Zn", "O", "O", "O", "O", "O", "O", "O", "Zn", "Zn", "Zn", "Zn", "Zn", "Zn", "Zn", "O", "O", "O", "O", "O", "O", "O", "Zn", "Zn", "Zn", "Zn", "Zn", "Zn", "Zn", "O", "O", "O", "O", "O", "O", "O", "Zn", "Zn", "Zn", "Zn", "Zn", "Zn", "Zn", "O", "O", "O", "O", "O", "O", "O", "Zn", "Zn", "Zn", "Zn", "Zn", "Zn", "Zn", "O", "O", "O", "O", "O", "O", "O", "Zn", "Zn", "Zn", "Zn", "Zn", "Zn", "Zn", "Zn", "Zn", "Zn", "O", "Zn", "Zn", "O", "O", "Zn", "O", "O", "Zn", "O", "O", "Zr", "O", "O", "O", "Zr", "O", "Zr", "Zr", "O", "O", "O", "Zr", "Zr", "Zr", "Ir", "Ir", "Zr", "Ir", "Ir", "Ir", "Ir", "Ir", "Ir", "Ir", "Ir", "Ir", "Ir", "Zr", "Zr", "Zr", "Ir", "Ir", "Ir", "Zr", "Zr", "Zr", "Ir", "Ir", "Ir", "Ir", "Ir", "Ir", "Ir", "Ir", "Ir", "Zr", "Zr", "Zr", "Ir", "Ir", "Ir", "Zr", "Zr", "Zr"], "cartesian_positions_angstrom": [[-1.382, 2.588, -16.785], [-3.142, -1.911, -16.63], [-6.602, 1.873, -16.623], [-5.942, 4.334, -16.524], [-3.331, 4.252, -16.175], [-0.964, 5.106, -16.544], [-2.419, 0.491, -16.044], [-4.903, -0.047, -16.089], [-6.424, -4.732, -15.312], [-2.642, 6.822, -15.024], [-4.665, 2.509, -14.59], [-5.896, -2.179, -14.65], [-4.755, 5.112, -14.151], [-6.647, 0.56, -14.159], [-1.908, 2.092, -13.869], [-3.473, -0.345, -13.611], [-4.528, -2.056, -13.079], [-2.29, 4.578, -13.056], [-7.827, 2.861, -12.705], [-1.588, -0.867, -12.721], [-3.338, 1.847, -11.709], [-6.122, 0.048, -11.896], [-5.553, -4.025, -11.53], [-0.712, 2.661, -11.679], [-5.216, 4.799, -11.449], [-2.981, 5.19, -11.108], [-7.781, 1.898, -10.81], [-4.756, 2.945, -10.862], [-3.562, -1.791, -10.512], [-1.605, -1.265, -10.411], [-1.324, 4.356, -10.077], [-1.813, 1.67, -9.588], [-5.992, 1.742, -9.988], [-4.974, -0.608, -9.932], [-1.578, -0.96, -8.372], [-1.599, 4.746, -8.187], [-3.084, 1.87, -8.033], [-4.886, 4.682, -8.186], [-6.386, 1.9, -8.094], [-6.638, -3.738, -8.179], [-4.859, -0.925, -8.032], [-4.906, -2.892, -7.639], [-6.411, -5.573, -7.582], [-4.725, 2.875, -7.563], [-3.317, 5.562, -7.56], [-1.562, 2.948, -7.31], [-3.211, -0.005, -7.483], [-6.473, 0.053, -7.432], [-4.87, -2.822, -5.596], [-6.47, 0.013, -5.489], [-3.216, -0.023, -5.531], [-4.827, 2.813, -5.552], [0.006, -0.011, -5.597], [-1.606, 2.838, -5.405], [-3.235, 5.627, -5.59], [-6.448, -3.761, -4.901], [-1.632, 4.731, -4.871], [-4.85, -0.975, -4.916], [-6.45, 1.906, -4.912], [-1.59, -0.936, -4.9], [-3.246, 1.855, -4.897], [-4.866, 4.685, -4.93], [-6.478, -3.74, -2.929], [-1.619, 4.675, -2.929], [-4.858, -0.935, -2.929], [-6.478, 1.87, -2.929], [-1.619, -0.935, -2.929], [-3.239, 1.87, -2.929], [-4.858, 4.675, -2.929], [-4.858, -2.805, -2.296], [-6.478, 0.0, -2.296], [-3.239, 0.0, -2.296], [-4.858, 2.805, -2.296], [0.0, 0.0, -2.296], [-1.619, 2.805, -2.296], [-3.239, 5.61, -2.296], [-4.858, -2.805, -0.316], [-6.478, 0.0, -0.316], [-3.239, 0.0, -0.316], [-4.858, 2.805, -0.316], [0.0, 0.0, -0.316], [-1.619, 2.805, -0.316], [-3.239, 5.61, -0.316], [-6.478, -3.74, 0.316], [-1.619, 4.675, 0.316], [-4.858, -0.935, 0.316], [-6.478, 1.87, 0.316], [-1.619, -0.935, 0.316], [-3.239, 1.87, 0.316], [-4.858, 4.675, 0.316], [-6.478, -3.74, 2.296], [-1.619, 4.675, 2.296], [-4.858, -0.935, 2.296], [-6.478, 1.87, 2.296], [-1.619, -0.935, 2.296], [-3.239, 1.87, 2.296], [-4.858, 4.675, 2.296], [-4.858, -2.805, 2.929], [-6.478, 0.0, 2.929], [-3.239, 0.0, 2.929], [-4.858, 2.805, 2.929], [0.0, 0.0, 2.929], [-1.619, 2.805, 2.929], [-3.239, 5.61, 2.929], [-4.873, -2.802, 4.957], [-6.487, 0.043, 4.944], [-3.26, -0.007, 4.89], [-4.9, 2.758, 4.956], [0.05, -0.0, 4.94], [-1.626, 2.812, 4.883], [-3.272, 5.616, 4.978], [-6.508, -3.74, 5.547], [-1.604, 4.667, 5.495], [-4.879, -0.922, 5.539], [-6.494, 1.864, 5.751], [-1.609, -0.873, 5.483], [-3.249, 1.879, 5.678], [-4.888, 4.629, 5.283], [-3.274, 0.326, 7.632], [-3.328, 5.647, 7.822], [-1.953, 2.654, 7.703], [-1.701, 4.64, 7.506], [-6.555, 0.27, 7.974], [-7.948, 2.788, 8.075], [-6.549, -3.723, 7.554], [-4.901, -0.833, 7.561], [-5.077, -2.672, 8.311], [-1.627, -0.861, 7.506], [-4.892, 4.742, 8.477], [-5.016, 2.684, 8.814], [-3.192, 1.731, 9.156], [-6.678, 0.021, 9.912], [-2.336, 0.735, 10.725], [-0.285, 0.284, 10.15], [-5.257, -2.729, 10.328], [-5.486, 3.11, 10.681], [-4.726, 5.14, 10.754], [-2.721, 4.866, 11.091], [-1.752, 6.628, 10.758], [-5.701, -1.018, 11.407], [-2.332, -1.319, 10.499], [-4.148, 0.211, 11.73], [-2.924, 2.496, 11.975], [-5.786, -4.422, 11.891], [-4.899, 2.221, 12.605], [-2.454, 4.288, 13.126], [-1.488, 1.534, 13.134], [-7.254, 1.027, 13.102], [-3.368, -0.64, 13.651], [-5.362, 5.015, 13.245], [-6.157, -1.453, 13.928], [-2.308, 8.062, 14.766], [-4.418, 3.357, 15.128], [-5.209, 0.789, 15.047], [-6.871, -3.441, 15.456], [-3.617, 5.865, 15.173], [-7.556, 0.187, 15.61], [-2.735, 1.271, 15.571], [-6.028, 5.348, 15.733], [-6.877, 2.868, 16.614], [-2.141, 3.734, 16.839], [-3.676, -0.847, 17.042], [-4.46, 1.955, 17.447], [-5.98, -2.46, 17.664], [-2.685, 6.716, 17.486], [-1.439, 0.934, 18.113], [-4.812, 4.716, 18.199], [-6.45, 0.092, 18.198], [-4.039, 0.464, 19.562], [-7.23, 4.211, 19.473], [-2.412, 5.147, 19.568], [-2.897, 2.727, 19.465], [-4.549, -1.938, 19.956], [-7.777, 1.808, 19.759], [-5.352, 2.567, 20.109], [-7.028, -2.143, 20.125], [-3.769, 7.251, 20.059], [-1.453, 1.177, 21.338], [-4.66, 4.831, 21.476], [-6.286, 0.164, 21.438], [-7.028, 3.1, 21.995], [-2.239, 3.942, 22.007], [-3.624, -0.541, 22.149], [-4.225, 1.991, 22.788], [-5.712, -2.569, 22.662], [-2.526, 6.746, 22.524]]}}], "notes_on_the_results": {"notes": ["in cell 1 one or more of the contact's atoms have at least four O neighbours, as in their oxide, which the mixed layer's thickness can miss; the barrier is that of this reacted interface", "in cell 1 the two interfaces together hold much more O than the semiconductor's formula gives, as the search could add and remove atoms; a real contact with less O to draw on could have another barrier", "at electron barriers under 0.37 eV the Fermi level is inside r²SCAN's own conduction band, whose electrons may hold the barrier up", "in its cell the two crystals have mixed, so the interface isn't abrupt: the barrier there is that of the mixed layer found, and not of the contact's own crystal and face, and the interface energy includes the heat of that reaction, as far as this thin cell and short search let it go", "the search could add or remove atoms at the chemical potentials given, as if from a reservoir, and the interface energy includes what that gained; had the two crystals been their only source, with pure elements left over, the same cells would give 0.69 J/m², or less if those elements reacted in turn"]}, "run_times": ["structure search with the learned potential PET-MAD (186 atoms): 768 s on 16 vCPUs (AMD EPYC).", "r²SCAN relaxation in our DFT code (186 atoms): 278 s on 16 vCPUs (AMD EPYC).", "r²SCAN single point in our DFT code (186 atoms): 3,523 s on 16 vCPUs (Intel Xeon)."]}